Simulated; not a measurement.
{"material": "amorphous NbTbO₄ on GaN", "family": "amorphous insulators on GaN and silicon carbide", "design": {"channel": "GaN", "host": "Nb", "guest": "Tb", "share": 0.5, "nitrogen": 0}, "what": "one periodic stack of amorphous NbTbO₄ and GaN(0001), with two interfaces", "formula": "Ga120Nb17Tb17H18N120O77", "method": "Quenched from the melt with the learned potential PET-MAD, and partly relaxed in r²SCAN (our DFT code) with the channel's inner planes held. The barriers use this stack's line-up, HSE06 edges for the channel, and dielectric-dependent PBE0 edges for the vibrating glass. The channel is two mirrored halves, whose backs are capped with hydrogen and face each other across a gap.", "check_against_measurements": {"summary": "Barriers for holes were compared with 18 photoemission values from three groups, mostly of simple oxides on GaN. A change of insulator within one group's values was 0.63 eV off, against 1.03 eV for predicting no change, but among the metal oxides alone it was hardly better than predicting no change. Barriers for electrons failed the same check (1.6 eV off, no better than no change), and oxynitrides, the interface's own dipole and the other properties are unchecked.", "properties": {"barrier for holes": {"bar": "missed, with an error in a change of 0.63 eV, where 0.5 was allowed and predicting no change gives 1.03", "least_change_taken_as_resolved": "0.65 eV"}}, "failed": {"barrier for electrons": "an error in a change of 1.63 eV, against a bar of 0.50 and 1.60 for predicting no change"}}, "known_limit": "Against 12 measured cases on GaN and SiC, ten of this method's conduction edges were within about 0.8 eV, as often high as low. MgO's was about 3 eV too low, and that of an oxide of Al and Ti 1.5 eV too high. So a change in the barrier for electrons between insulators was no better than predicting none. Where our DFT code holds a lanthanide's 4f shell in the core, it uses pslibrary's PAW files with an added f projector. That projector was set by agreement with VASP, so a repeat in VASP isn't wholly independent.", "caveats": ["The learned potential treated Tb as Y. DFT has Tb with its 4f shell in the core, so the edges leave out any 4f levels.", "By our own rule, a cell is partly crystallised if its cations' strongest Bragg peak is over half a perfect crystal's. Glassy ones have 0.15 to 0.4 of it, and some lie between.", "The hybrid's gaps of these glasses can miss those of real films by about 2 eV either way. Silica's is 9.9 eV against a measured 8.9 (Afanas'ev and Stesmans, 2000), and MgO's barriers on GaN are 2.3 eV for holes and 0.1 for electrons, against a measured 1.2 and 2.8 (Supardan and colleagues, 2019)."], "quench_ps": 13.8, "partly_crystallised": false, "strongest_bragg_peak_of_the_cations": 0.435, "barriers_ev": {"electrons": 0.592, "holes": 1.657}, "r2scan_gap_at_one_k_point_ev": 1.907, "largest_force_left_ev_angstrom": 0.256, "structure_from_learned_potential": {"lattice_angstrom": [[9.567, 5.524, 0.0], [-9.567, 5.524, 0.0], [0.0, 0.0, 46.529]], "sites_fractional": [["Ga", 0.995, 0.4971, 0.5993], ["Ga", 0.1629, 0.83, 0.6044], ["Ga", 0.9997, 0.9994, 0.6021], ["Ga", 0.1578, 0.3305, 0.6002], ["Ga", 0.3332, 0.6658, 0.5956], ["Ga", 0.3319, 0.1727, 0.6057], ["Ga", 0.497, 0.4995, 0.6044], ["Ga", 0.6703, 0.8368, 0.6036], ["Ga", 0.5039, 0.0034, 0.6072], ["Ga", 0.6637, 0.3323, 0.606], ["Ga", 0.8302, 0.6641, 0.6033], ["Ga", 0.8321, 0.1666, 0.6017], ["N", 0.1661, 0.6666, 0.5885], ["N", 0.3319, 1.0, 0.5926], ["N", 0.1656, 0.1664, 0.5889], ["N", 0.3304, 0.4976, 0.5883], ["N", 0.5003, 0.8356, 0.5902], ["N", 0.4981, 0.3351, 0.5898], ["N", 0.6649, 0.6666, 0.59], ["N", 0.8347, 0.0004, 0.5885], ["N", 0.6639, 0.1656, 0.5896], ["N", 0.8275, 0.4986, 0.5888], ["N", 0.998, 0.8298, 0.5894], ["N", 0.9949, 0.3324, 0.5865], ["Ga", 0.1654, 0.6672, 0.5461], ["Ga", 0.3339, 0.0007, 0.5491], ["Ga", 0.1673, 0.166, 0.5472], ["Ga", 0.3337, 0.4982, 0.5462], ["Ga", 0.5025, 0.8366, 0.5472], ["Ga", 0.5, 0.3333, 0.5482], ["Ga", 0.6664, 0.6663, 0.5479], ["Ga", 0.834, 0.0004, 0.547], ["Ga", 0.666, 0.1671, 0.548], ["Ga", 0.8305, 0.4991, 0.5472], ["Ga", 0.9994, 0.8324, 0.5474], ["Ga", 0.9989, 0.3325, 0.5458], ["N", 0.0, 0.5, 0.5334], ["N", 0.1667, 0.8333, 0.5334], ["N", 0.0, 0.0, 0.5334], ["N", 0.1667, 0.3333, 0.5334], ["N", 0.3333, 0.6667, 0.5334], ["N", 0.3333, 0.1667, 0.5334], ["N", 0.5, 0.5, 0.5334], ["N", 0.6667, 0.8333, 0.5334], ["N", 0.5, 0.0, 0.5334], ["N", 0.6667, 0.3333, 0.5334], ["N", 0.8333, 0.6667, 0.5334], ["N", 0.8333, 0.1667, 0.5334], ["Ga", 0.0, 0.5, 0.4914], ["Ga", 0.1667, 0.8333, 0.4914], ["Ga", 0.0, 0.0, 0.4914], ["Ga", 0.1667, 0.3333, 0.4914], ["Ga", 0.3333, 0.6667, 0.4914], ["Ga", 0.3333, 0.1667, 0.4914], ["Ga", 0.5, 0.5, 0.4914], ["Ga", 0.6667, 0.8333, 0.4914], ["Ga", 0.5, 0.0, 0.4914], ["Ga", 0.6667, 0.3333, 0.4914], ["Ga", 0.8333, 0.6667, 0.4914], ["Ga", 0.8333, 0.1667, 0.4914], ["N", 0.1667, 0.6667, 0.4776], ["N", 0.3333, 1.0, 0.4776], ["N", 0.1667, 0.1667, 0.4776], ["N", 0.3333, 0.5, 0.4776], ["N", 0.5, 0.8333, 0.4776], ["N", 0.5, 0.3333, 0.4776], ["N", 0.6667, 0.6667, 0.4776], ["N", 0.8333, 1.0, 0.4776], ["N", 0.6667, 0.1667, 0.4776], ["N", 0.8333, 0.5, 0.4776], ["N", 0.0, 0.8333, 0.4776], ["N", 1.0, 0.3333, 0.4776], ["Ga", 0.1667, 0.6667, 0.4356], ["Ga", 0.3333, 1.0, 0.4356], ["Ga", 0.1667, 0.1667, 0.4356], ["Ga", 0.3333, 0.5, 0.4356], ["Ga", 0.5, 0.8333, 0.4356], ["Ga", 0.5, 0.3333, 0.4356], ["Ga", 0.6667, 0.6667, 0.4356], ["Ga", 0.8333, 1.0, 0.4356], ["Ga", 0.6667, 0.1667, 0.4356], ["Ga", 0.8333, 0.5, 0.4356], ["Ga", 0.0, 0.8333, 0.4356], ["Ga", 1.0, 0.3333, 0.4356], ["N", 0.0, 0.5, 0.4218], ["N", 0.1667, 0.8333, 0.4218], ["N", 0.0, 0.0, 0.4218], ["N", 0.1667, 0.3333, 0.4218], ["N", 0.3333, 0.6667, 0.4218], ["N", 0.3333, 0.1667, 0.4218], ["N", 0.5, 0.5, 0.4218], ["N", 0.6667, 0.8333, 0.4218], ["N", 0.5, 0.0, 0.4218], ["N", 0.6667, 0.3333, 0.4218], ["N", 0.8333, 0.6667, 0.4218], ["N", 0.8333, 0.1667, 0.4218], ["Ga", 0.0, 0.5, 0.3797], ["Ga", 0.1667, 0.8333, 0.3797], ["Ga", 0.0, 0.0, 0.3797], ["Ga", 0.1667, 0.3333, 0.3797], ["Ga", 0.3333, 0.6667, 0.3797], ["Ga", 0.3333, 0.1667, 0.3797], ["Ga", 0.5, 0.5, 0.3797], ["Ga", 0.6667, 0.8333, 0.3797], ["Ga", 0.5, 0.0, 0.3797], ["Ga", 0.6667, 0.3333, 0.3797], ["Ga", 0.8333, 0.6667, 0.3797], ["Ga", 0.8333, 0.1667, 0.3797], ["N", 0.1667, 0.6667, 0.366], ["N", 0.3333, 1.0, 0.366], ["N", 0.1667, 0.1667, 0.366], ["N", 0.3333, 0.5, 0.366], ["N", 0.5, 0.8333, 0.366], ["N", 0.5, 0.3333, 0.366], ["N", 0.6667, 0.6667, 0.366], ["N", 0.8333, 1.0, 0.366], ["N", 0.6667, 0.1667, 0.366], ["N", 0.8333, 0.5, 0.366], ["N", 0.0, 0.8333, 0.366], ["N", 1.0, 0.3333, 0.366], ["H", 0.3333, 1.0, 0.3441], ["H", 0.1667, 0.1667, 0.3441], ["H", 0.3333, 0.5, 0.3441], ["H", 0.5, 0.8333, 0.3441], ["H", 0.6667, 0.6667, 0.3441], ["H", 0.6667, 0.1667, 0.3441], ["H", 0.8333, 0.5, 0.3441], ["H", 0.0, 0.8333, 0.3441], ["H", 1.0, 0.3333, 0.3441], ["Ga", 0.997, 0.5101, 0.0001], ["Ga", 0.1781, 0.8441, 0.0018], ["Ga", 0.0025, 0.9976, 0.9993], ["Ga", 0.164, 0.3368, 0.9995], ["Ga", 0.33, 0.6679, 0.0007], ["Ga", 0.3294, 0.172, 0.9998], ["Ga", 0.4977, 0.5005, 0.9979], ["Ga", 0.6618, 0.8305, 0.0], ["Ga", 0.5052, 0.0082, 0.9981], ["Ga", 0.6712, 0.3347, 0.9995], ["Ga", 0.8248, 0.6677, 0.9988], ["Ga", 0.8335, 0.1628, 0.0003], ["N", 0.1694, 0.6717, 0.0146], ["N", 0.3428, 0.0127, 0.0144], ["N", 0.1627, 0.1697, 0.0139], ["N", 0.3328, 0.5019, 0.0134], ["N", 0.4978, 0.837, 0.0125], ["N", 0.5026, 0.3368, 0.0119], ["N", 0.6591, 0.6652, 0.0139], ["N", 0.8319, 0.9951, 0.0134], ["N", 0.6703, 0.1687, 0.0141], ["N", 0.8288, 0.5037, 0.014], ["N", 0.0012, 0.8308, 0.0137], ["N", 0.9966, 0.3374, 0.0125], ["Ga", 0.1671, 0.6673, 0.0562], ["Ga", 0.3354, 0.0022, 0.0559], ["Ga", 0.166, 0.1668, 0.0556], ["Ga", 0.3338, 0.5002, 0.0554], ["Ga", 0.4999, 0.8344, 0.0552], ["Ga", 0.5008, 0.3342, 0.0548], ["Ga", 0.6657, 0.6661, 0.0556], ["Ga", 0.8334, 0.999, 0.0555], ["Ga", 0.6669, 0.1668, 0.0556], ["Ga", 0.8326, 0.5007, 0.0556], ["Ga", 0.9997, 0.8325, 0.0554], ["Ga", 0.9996, 0.3339, 0.0551], ["N", 0.0, 0.5, 0.0696], ["N", 0.1667, 0.8333, 0.0696], ["N", 0.0, 0.0, 0.0696], ["N", 0.1667, 0.3333, 0.0696], ["N", 0.3333, 0.6667, 0.0696], ["N", 0.3333, 0.1667, 0.0696], ["N", 0.5, 0.5, 0.0696], ["N", 0.6667, 0.8333, 0.0696], ["N", 0.5, 0.0, 0.0696], ["N", 0.6667, 0.3333, 0.0696], ["N", 0.8333, 0.6667, 0.0696], ["N", 0.8333, 0.1667, 0.0696], ["Ga", 0.0, 0.5, 0.1116], ["Ga", 0.1667, 0.8333, 0.1116], ["Ga", 0.0, 0.0, 0.1116], ["Ga", 0.1667, 0.3333, 0.1116], ["Ga", 0.3333, 0.6667, 0.1116], ["Ga", 0.3333, 0.1667, 0.1116], ["Ga", 0.5, 0.5, 0.1116], ["Ga", 0.6667, 0.8333, 0.1116], ["Ga", 0.5, 0.0, 0.1116], ["Ga", 0.6667, 0.3333, 0.1116], ["Ga", 0.8333, 0.6667, 0.1116], ["Ga", 0.8333, 0.1667, 0.1116], ["N", 0.1667, 0.6667, 0.1254], ["N", 0.3333, 1.0, 0.1254], ["N", 0.1667, 0.1667, 0.1254], ["N", 0.3333, 0.5, 0.1254], ["N", 0.5, 0.8333, 0.1254], ["N", 0.5, 0.3333, 0.1254], ["N", 0.6667, 0.6667, 0.1254], ["N", 0.8333, 1.0, 0.1254], ["N", 0.6667, 0.1667, 0.1254], ["N", 0.8333, 0.5, 0.1254], ["N", 0.0, 0.8333, 0.1254], ["N", 1.0, 0.3333, 0.1254], ["Ga", 0.1667, 0.6667, 0.1675], ["Ga", 0.3333, 1.0, 0.1675], ["Ga", 0.1667, 0.1667, 0.1675], ["Ga", 0.3333, 0.5, 0.1675], ["Ga", 0.5, 0.8333, 0.1675], ["Ga", 0.5, 0.3333, 0.1675], ["Ga", 0.6667, 0.6667, 0.1675], ["Ga", 0.8333, 1.0, 0.1675], ["Ga", 0.6667, 0.1667, 0.1675], ["Ga", 0.8333, 0.5, 0.1675], ["Ga", 0.0, 0.8333, 0.1675], ["Ga", 1.0, 0.3333, 0.1675], ["N", 0.0, 0.5, 0.1812], ["N", 0.1667, 0.8333, 0.1812], ["N", 0.0, 0.0, 0.1812], ["N", 0.1667, 0.3333, 0.1812], ["N", 0.3333, 0.6667, 0.1812], ["N", 0.3333, 0.1667, 0.1812], ["N", 0.5, 0.5, 0.1812], ["N", 0.6667, 0.8333, 0.1812], ["N", 0.5, 0.0, 0.1812], ["N", 0.6667, 0.3333, 0.1812], ["N", 0.8333, 0.6667, 0.1812], ["N", 0.8333, 0.1667, 0.1812], ["Ga", 0.0, 0.5, 0.2233], ["Ga", 0.1667, 0.8333, 0.2233], ["Ga", 0.0, 0.0, 0.2233], ["Ga", 0.1667, 0.3333, 0.2233], ["Ga", 0.3333, 0.6667, 0.2233], ["Ga", 0.3333, 0.1667, 0.2233], ["Ga", 0.5, 0.5, 0.2233], ["Ga", 0.6667, 0.8333, 0.2233], ["Ga", 0.5, 0.0, 0.2233], ["Ga", 0.6667, 0.3333, 0.2233], ["Ga", 0.8333, 0.6667, 0.2233], ["Ga", 0.8333, 0.1667, 0.2233], ["N", 0.1667, 0.6667, 0.237], ["N", 0.3333, 1.0, 0.237], ["N", 0.1667, 0.1667, 0.237], ["N", 0.3333, 0.5, 0.237], ["N", 0.5, 0.8333, 0.237], ["N", 0.5, 0.3333, 0.237], ["N", 0.6667, 0.6667, 0.237], ["N", 0.8333, 1.0, 0.237], ["N", 0.6667, 0.1667, 0.237], ["N", 0.8333, 0.5, 0.237], ["N", 0.0, 0.8333, 0.237], ["N", 1.0, 0.3333, 0.237], ["H", 0.3333, 1.0, 0.259], ["H", 0.1667, 0.1667, 0.259], ["H", 0.3333, 0.5, 0.259], ["H", 0.5, 0.8333, 0.259], ["H", 0.6667, 0.6667, 0.259], ["H", 0.6667, 0.1667, 0.259], ["H", 0.8333, 0.5, 0.259], ["H", 0.0, 0.8333, 0.259], ["H", 1.0, 0.3333, 0.259], ["O", 0.5999, 0.6348, 0.7482], ["O", 0.1396, 0.713, 0.9166], ["Nb", 0.8017, 0.4447, 0.774], ["Nb", 0.2058, 0.6018, 0.782], ["O", 0.7637, 0.7698, 0.8802], ["Nb", 0.7259, 0.1972, 0.9365], ["O", 0.0025, 0.9777, 0.9607], ["O", 0.9769, 0.0499, 0.8603], ["O", 0.1082, 0.9719, 0.832], ["O", 0.5012, 0.75, 0.9028], ["O", 0.9589, 0.5, 0.6901], ["Tb", 0.4292, 0.6826, 0.7303], ["O", 0.8995, 0.3285, 0.9182], ["O", 0.8536, 0.1757, 0.6407], ["O", 0.8542, 0.1705, 0.7985], ["O", 0.0103, 0.5646, 0.9628], ["O", 0.0225, 0.9836, 0.641], ["O", 0.6427, 0.3175, 0.6441], ["O", 0.8077, 0.6871, 0.9603], ["Tb", 0.9487, 0.2211, 0.8831], ["O", 0.5184, 0.6078, 0.8391], ["O", 0.3523, 0.7697, 0.8513], ["O", 0.5877, 0.1521, 0.9059], ["O", 0.0002, 0.5049, 0.7694], ["O", 0.1362, 0.1911, 0.7968], ["Nb", 0.0589, 0.987, 0.6793], ["O", 0.6257, 0.9659, 0.8296], ["Nb", 0.9645, 0.8727, 0.8662], ["Nb", 0.6975, 0.1607, 0.8221], ["Tb", 0.8324, 0.9383, 0.9352], ["O", 0.7562, 0.3645, 0.8094], ["O", 0.6521, 0.4615, 0.8656], ["O", 0.2146, 0.8883, 0.9635], ["Nb", 0.565, 0.1733, 0.7421], ["O", 0.8266, 0.6501, 0.6447], ["O", 0.2177, 0.5178, 0.8137], ["O", 0.6004, 0.3739, 0.7606], ["Tb", 0.6433, 0.6792, 0.6694], ["Tb", 0.0175, 0.8114, 0.7964], ["O", 0.0988, 0.2021, 0.9132], ["O", 0.5795, 0.0972, 0.7791], ["O", 0.5787, 0.0842, 0.7099], ["Tb", 0.112, 0.5055, 0.9321], ["O", 0.7277, 0.583, 0.7057], ["Nb", 0.5696, 0.4737, 0.7274], ["Nb", 0.2678, 0.2975, 0.9311], ["O", 0.0687, 0.8648, 0.7491], ["O", 0.7836, 0.2241, 0.8564], ["Nb", 0.2018, 0.7492, 0.8787], ["O", 0.8868, 0.9198, 0.7749], ["Nb", 0.9584, 0.1116, 0.7783], ["Tb", 0.5043, 0.2419, 0.8721], ["Tb", 0.8413, 0.7793, 0.735], ["O", 0.4758, 0.5215, 0.6428], ["Tb", 0.4171, 0.9033, 0.8074], ["Tb", 0.2922, 0.356, 0.6694], ["Nb", 0.1638, 0.1732, 0.8366], ["O", 0.1414, 0.4187, 0.6888], ["Tb", 0.5588, 0.9492, 0.879], ["O", 0.2229, 0.5095, 0.7489], ["Nb", 0.6801, 0.6279, 0.8523], ["O", 0.1349, 0.3415, 0.6386], ["O", 0.1493, 0.5512, 0.8814], ["O", 0.3633, 0.2259, 0.9066], ["O", 0.2487, 0.9979, 0.6906], ["O", 0.5254, 0.01, 0.6465], ["O", 0.3991, 0.7466, 0.7756], ["O", 0.7767, 0.3116, 0.7437], ["O", 0.6284, 0.802, 0.9586], ["O", 0.531, 0.0413, 0.9586], ["O", 0.8694, 0.2266, 0.6928], ["Nb", 0.9742, 0.6445, 0.6656], ["O", 0.1727, 0.3598, 0.9601], ["O", 0.0565, 0.7569, 0.8602], ["O", 0.8423, 0.6311, 0.7713], ["O", 0.689, 0.8533, 0.6422], ["O", 0.877, 0.9103, 0.6956], ["O", 0.2693, 0.7624, 0.7224], ["O", 0.3318, 0.1992, 0.6447], ["O", 0.9857, 0.1871, 0.7437], ["O", 0.1388, 0.3132, 0.8537], ["O", 0.5107, 0.1115, 0.8364], ["O", 0.3272, 0.6623, 0.9583], ["O", 0.8452, 0.7351, 0.8304], ["O", 0.187, 0.7647, 0.7961], ["Nb", 0.9841, 0.3454, 0.6636], ["Tb", 0.3659, 0.0465, 0.9344], ["O", 0.3471, 0.9357, 0.8908], ["O", 0.4393, 0.4962, 0.7044], ["O", 0.1252, 0.768, 0.6427], ["O", 0.5055, 0.2794, 0.712], ["O", 0.1334, 0.1628, 0.6914], ["Tb", 0.0066, 0.3865, 0.728], ["Nb", 0.2214, 0.8964, 0.7253], ["Nb", 0.4693, 0.6556, 0.9383], ["O", 0.0054, 0.8894, 0.9046], ["O", 0.8127, 0.1168, 0.9606], ["O", 0.4771, 0.5036, 0.9573], ["O", 0.3613, 0.0387, 0.7476], ["O", 0.7614, 0.0434, 0.9041], ["Tb", 0.0115, 0.7651, 0.9446], ["O", 0.3307, 0.4801, 0.9117], ["O", 0.978, 0.4882, 0.6386], ["O", 0.5837, 0.8007, 0.6977], ["Tb", 0.6955, 0.01, 0.6748], ["Tb", 0.4836, 0.1631, 0.6698], ["Tb", 0.3096, 0.539, 0.8578], ["O", 0.0158, 0.7783, 0.6955], ["O", 0.709, 0.3208, 0.9603], ["O", 0.3469, 0.251, 0.8433], ["O", 0.3154, 0.1936, 0.9604]]}, "structure_after_r2scan": {"lattice_angstrom": [[9.567, 5.524, 0.0], [-9.567, 5.524, 0.0], [0.0, 0.0, 46.529]], "sites_fractional": [["Ga", 0.9977, 0.4981, 0.5995], ["Ga", 0.1661, 0.8311, 0.6046], ["Ga", 0.0023, 0.0002, 0.6027], ["Ga", 0.1609, 0.3312, 0.6004], ["Ga", 0.3352, 0.6664, 0.5959], ["Ga", 0.334, 0.1721, 0.6057], ["Ga", 0.4999, 0.5005, 0.6043], ["Ga", 0.6735, 0.8373, 0.6037], ["Ga", 0.5072, 0.0033, 0.607], ["Ga", 0.6655, 0.3325, 0.6059], ["Ga", 0.8339, 0.6646, 0.6038], ["Ga", 0.8355, 0.1686, 0.6019], ["N", 0.1683, 0.6678, 0.5885], ["N", 0.3351, 0.0004, 0.5926], ["N", 0.1678, 0.1668, 0.5891], ["N", 0.333, 0.4986, 0.5885], ["N", 0.5032, 0.8355, 0.5903], ["N", 0.4999, 0.3353, 0.5899], ["N", 0.6685, 0.6671, 0.5902], ["N", 0.8377, 0.0021, 0.5888], ["N", 0.6669, 0.1667, 0.5896], ["N", 0.8303, 0.4993, 0.5891], ["N", 0.0007, 0.8309, 0.5898], ["N", 0.9986, 0.3341, 0.5867], ["Ga", 0.1657, 0.6674, 0.5462], ["Ga", 0.3343, 0.0008, 0.549], ["Ga", 0.1674, 0.166, 0.5473], ["Ga", 0.3339, 0.4983, 0.5463], ["Ga", 0.5028, 0.8366, 0.5472], ["Ga", 0.5002, 0.3333, 0.5482], ["Ga", 0.6671, 0.6664, 0.5479], ["Ga", 0.8345, 0.0007, 0.5472], ["Ga", 0.6665, 0.1673, 0.548], ["Ga", 0.8309, 0.4992, 0.5474], ["Ga", 0.9997, 0.8326, 0.5476], ["Ga", 0.9992, 0.3327, 0.5459], ["N", 0.0, 0.5, 0.5334], ["N", 0.1667, 0.8333, 0.5334], ["N", 0.0, 0.0, 0.5334], ["N", 0.1667, 0.3333, 0.5334], ["N", 0.3333, 0.6667, 0.5334], ["N", 0.3333, 0.1667, 0.5334], ["N", 0.5, 0.5, 0.5334], ["N", 0.6667, 0.8333, 0.5334], ["N", 0.5, 0.0, 0.5334], ["N", 0.6667, 0.3333, 0.5334], ["N", 0.8333, 0.6667, 0.5334], ["N", 0.8333, 0.1667, 0.5334], ["Ga", 0.0, 0.5, 0.4914], ["Ga", 0.1667, 0.8333, 0.4914], ["Ga", 0.0, 0.0, 0.4914], ["Ga", 0.1667, 0.3333, 0.4914], ["Ga", 0.3333, 0.6667, 0.4914], ["Ga", 0.3333, 0.1667, 0.4914], ["Ga", 0.5, 0.5, 0.4914], ["Ga", 0.6667, 0.8333, 0.4914], ["Ga", 0.5, 0.0, 0.4914], ["Ga", 0.6667, 0.3333, 0.4914], ["Ga", 0.8333, 0.6667, 0.4914], ["Ga", 0.8333, 0.1667, 0.4914], ["N", 0.1667, 0.6667, 0.4776], ["N", 0.3333, 1.0, 0.4776], ["N", 0.1667, 0.1667, 0.4776], ["N", 0.3333, 0.5, 0.4776], ["N", 0.5, 0.8333, 0.4776], ["N", 0.5, 0.3333, 0.4776], ["N", 0.6667, 0.6667, 0.4776], ["N", 0.8333, 1.0, 0.4776], ["N", 0.6667, 0.1667, 0.4776], ["N", 0.8333, 0.5, 0.4776], ["N", 0.0, 0.8333, 0.4776], ["N", 1.0, 0.3333, 0.4776], ["Ga", 0.1667, 0.6667, 0.4356], ["Ga", 0.3333, 1.0, 0.4356], ["Ga", 0.1667, 0.1667, 0.4356], ["Ga", 0.3333, 0.5, 0.4356], ["Ga", 0.5, 0.8333, 0.4356], ["Ga", 0.5, 0.3333, 0.4356], ["Ga", 0.6667, 0.6667, 0.4356], ["Ga", 0.8333, 1.0, 0.4356], ["Ga", 0.6667, 0.1667, 0.4356], ["Ga", 0.8333, 0.5, 0.4356], ["Ga", 0.0, 0.8333, 0.4356], ["Ga", 1.0, 0.3333, 0.4356], ["N", 0.0, 0.5, 0.4218], ["N", 0.1667, 0.8333, 0.4218], ["N", 0.0, 0.0, 0.4218], ["N", 0.1667, 0.3333, 0.4218], ["N", 0.3333, 0.6667, 0.4218], ["N", 0.3333, 0.1667, 0.4218], ["N", 0.5, 0.5, 0.4218], ["N", 0.6667, 0.8333, 0.4218], ["N", 0.5, 0.0, 0.4218], ["N", 0.6667, 0.3333, 0.4218], ["N", 0.8333, 0.6667, 0.4218], ["N", 0.8333, 0.1667, 0.4218], ["Ga", 0.0, 0.5, 0.3797], ["Ga", 0.1667, 0.8333, 0.3797], ["Ga", 0.0, 0.0, 0.3797], ["Ga", 0.1667, 0.3333, 0.3797], ["Ga", 0.3333, 0.6667, 0.3797], ["Ga", 0.3333, 0.1667, 0.3797], ["Ga", 0.5, 0.5, 0.3797], ["Ga", 0.6667, 0.8333, 0.3797], ["Ga", 0.5, 0.0, 0.3797], ["Ga", 0.6667, 0.3333, 0.3797], ["Ga", 0.8333, 0.6667, 0.3797], ["Ga", 0.8333, 0.1667, 0.3797], ["N", 0.1667, 0.6667, 0.366], ["N", 0.3333, 1.0, 0.366], ["N", 0.1667, 0.1667, 0.366], ["N", 0.3333, 0.5, 0.366], ["N", 0.5, 0.8333, 0.366], ["N", 0.5, 0.3333, 0.366], ["N", 0.6667, 0.6667, 0.366], ["N", 0.8333, 1.0, 0.366], ["N", 0.6667, 0.1667, 0.366], ["N", 0.8333, 0.5, 0.366], ["N", 0.0, 0.8333, 0.366], ["N", 1.0, 0.3333, 0.366], ["H", 0.3333, 1.0, 0.3441], ["H", 0.1667, 0.1667, 0.3441], ["H", 0.3333, 0.5, 0.3441], ["H", 0.5, 0.8333, 0.3441], ["H", 0.6667, 0.6667, 0.3441], ["H", 0.6667, 0.1667, 0.3441], ["H", 0.8333, 0.5, 0.3441], ["H", 0.0, 0.8333, 0.3441], ["H", 1.0, 0.3333, 0.3441], ["Ga", 0.9968, 0.5062, 0.9999], ["Ga", 0.1735, 0.8392, 0.0012], ["Ga", 0.9998, 0.9932, 0.9973], ["Ga", 0.1659, 0.3333, 0.0002], ["Ga", 0.3307, 0.6665, 0.0008], ["Ga", 0.3284, 0.1676, 0.9994], ["Ga", 0.4985, 0.4971, 0.9996], ["Ga", 0.6617, 0.8281, 0.0033], ["Ga", 0.5026, 0.0053, 0.9981], ["Ga", 0.67, 0.3329, 0.0], ["Ga", 0.8256, 0.6646, 0.999], ["Ga", 0.8306, 0.1584, 0.0], ["N", 0.1684, 0.6688, 0.0143], ["N", 0.3392, 0.0077, 0.0139], ["N", 0.1612, 0.1642, 0.0134], ["N", 0.3335, 0.5006, 0.0139], ["N", 0.4962, 0.8359, 0.0135], ["N", 0.5004, 0.3319, 0.0125], ["N", 0.6606, 0.6613, 0.015], ["N", 0.8333, 0.9946, 0.0137], ["N", 0.6688, 0.1662, 0.014], ["N", 0.8295, 0.5005, 0.0142], ["N", 0.9998, 0.8295, 0.0136], ["N", 0.9964, 0.3332, 0.0121], ["Ga", 0.1669, 0.6671, 0.0559], ["Ga", 0.3348, 0.0015, 0.0556], ["Ga", 0.1654, 0.1656, 0.0553], ["Ga", 0.3337, 0.5002, 0.0558], ["Ga", 0.4989, 0.8343, 0.0557], ["Ga", 0.5003, 0.3331, 0.0552], ["Ga", 0.6663, 0.6652, 0.0563], ["Ga", 0.8346, 0.9998, 0.0557], ["Ga", 0.6667, 0.1664, 0.0556], ["Ga", 0.8328, 0.5005, 0.0556], ["Ga", 0.9996, 0.8329, 0.0552], ["Ga", 0.9993, 0.3335, 0.055], ["N", 0.0, 0.5, 0.0696], ["N", 0.1667, 0.8333, 0.0696], ["N", 0.0, 0.0, 0.0696], ["N", 0.1667, 0.3333, 0.0696], ["N", 0.3333, 0.6667, 0.0696], ["N", 0.3333, 0.1667, 0.0696], ["N", 0.5, 0.5, 0.0696], ["N", 0.6667, 0.8333, 0.0696], ["N", 0.5, 0.0, 0.0696], ["N", 0.6667, 0.3333, 0.0696], ["N", 0.8333, 0.6667, 0.0696], ["N", 0.8333, 0.1667, 0.0696], ["Ga", 0.0, 0.5, 0.1116], ["Ga", 0.1667, 0.8333, 0.1116], ["Ga", 0.0, 0.0, 0.1116], ["Ga", 0.1667, 0.3333, 0.1116], ["Ga", 0.3333, 0.6667, 0.1116], ["Ga", 0.3333, 0.1667, 0.1116], ["Ga", 0.5, 0.5, 0.1116], ["Ga", 0.6667, 0.8333, 0.1116], ["Ga", 0.5, 0.0, 0.1116], ["Ga", 0.6667, 0.3333, 0.1116], ["Ga", 0.8333, 0.6667, 0.1116], ["Ga", 0.8333, 0.1667, 0.1116], ["N", 0.1667, 0.6667, 0.1254], ["N", 0.3333, 1.0, 0.1254], ["N", 0.1667, 0.1667, 0.1254], ["N", 0.3333, 0.5, 0.1254], ["N", 0.5, 0.8333, 0.1254], ["N", 0.5, 0.3333, 0.1254], ["N", 0.6667, 0.6667, 0.1254], ["N", 0.8333, 1.0, 0.1254], ["N", 0.6667, 0.1667, 0.1254], ["N", 0.8333, 0.5, 0.1254], ["N", 0.0, 0.8333, 0.1254], ["N", 1.0, 0.3333, 0.1254], ["Ga", 0.1667, 0.6667, 0.1675], ["Ga", 0.3333, 1.0, 0.1675], ["Ga", 0.1667, 0.1667, 0.1675], ["Ga", 0.3333, 0.5, 0.1675], ["Ga", 0.5, 0.8333, 0.1675], ["Ga", 0.5, 0.3333, 0.1675], ["Ga", 0.6667, 0.6667, 0.1675], ["Ga", 0.8333, 1.0, 0.1675], ["Ga", 0.6667, 0.1667, 0.1675], ["Ga", 0.8333, 0.5, 0.1675], ["Ga", 0.0, 0.8333, 0.1675], ["Ga", 1.0, 0.3333, 0.1675], ["N", 0.0, 0.5, 0.1812], ["N", 0.1667, 0.8333, 0.1812], ["N", 0.0, 0.0, 0.1812], ["N", 0.1667, 0.3333, 0.1812], ["N", 0.3333, 0.6667, 0.1812], ["N", 0.3333, 0.1667, 0.1812], ["N", 0.5, 0.5, 0.1812], ["N", 0.6667, 0.8333, 0.1812], ["N", 0.5, 0.0, 0.1812], ["N", 0.6667, 0.3333, 0.1812], ["N", 0.8333, 0.6667, 0.1812], ["N", 0.8333, 0.1667, 0.1812], ["Ga", 0.0, 0.5, 0.2233], ["Ga", 0.1667, 0.8333, 0.2233], ["Ga", 0.0, 0.0, 0.2233], ["Ga", 0.1667, 0.3333, 0.2233], ["Ga", 0.3333, 0.6667, 0.2233], ["Ga", 0.3333, 0.1667, 0.2233], ["Ga", 0.5, 0.5, 0.2233], ["Ga", 0.6667, 0.8333, 0.2233], ["Ga", 0.5, 0.0, 0.2233], ["Ga", 0.6667, 0.3333, 0.2233], ["Ga", 0.8333, 0.6667, 0.2233], ["Ga", 0.8333, 0.1667, 0.2233], ["N", 0.1667, 0.6667, 0.237], ["N", 0.3333, 1.0, 0.237], ["N", 0.1667, 0.1667, 0.237], ["N", 0.3333, 0.5, 0.237], ["N", 0.5, 0.8333, 0.237], ["N", 0.5, 0.3333, 0.237], ["N", 0.6667, 0.6667, 0.237], ["N", 0.8333, 1.0, 0.237], ["N", 0.6667, 0.1667, 0.237], ["N", 0.8333, 0.5, 0.237], ["N", 0.0, 0.8333, 0.237], ["N", 1.0, 0.3333, 0.237], ["H", 0.3333, 1.0, 0.259], ["H", 0.1667, 0.1667, 0.259], ["H", 0.3333, 0.5, 0.259], ["H", 0.5, 0.8333, 0.259], ["H", 0.6667, 0.6667, 0.259], ["H", 0.6667, 0.1667, 0.259], ["H", 0.8333, 0.5, 0.259], ["H", 0.0, 0.8333, 0.259], ["H", 1.0, 0.3333, 0.259], ["O", 0.6109, 0.6369, 0.7493], ["O", 0.1432, 0.684, 0.9164], ["Nb", 0.8222, 0.4531, 0.7739], ["Nb", 0.2269, 0.6107, 0.783], ["O", 0.8474, 0.7803, 0.8945], ["Nb", 0.7148, 0.1951, 0.9371], ["O", 0.985, 0.9676, 0.9585], ["O", 0.0203, 0.0556, 0.8655], ["O", 0.1521, 0.9818, 0.8349], ["O", 0.5685, 0.768, 0.9096], ["O", 0.9713, 0.5036, 0.6904], ["Tb", 0.4406, 0.6856, 0.7301], ["O", 0.8901, 0.3172, 0.9186], ["O", 0.8607, 0.1843, 0.6407], ["O", 0.8614, 0.1522, 0.806], ["O", 0.0094, 0.5501, 0.962], ["O", 0.0273, 0.9894, 0.6416], ["O", 0.6485, 0.3219, 0.6442], ["O", 0.8071, 0.6717, 0.9606], ["Tb", 0.9513, 0.2262, 0.8819], ["O", 0.5636, 0.6383, 0.8547], ["O", 0.3697, 0.7246, 0.8603], ["O", 0.5834, 0.1419, 0.9055], ["O", 0.0186, 0.508, 0.7703], ["O", 0.1438, 0.1678, 0.7971], ["Nb", 0.0695, 0.9881, 0.6796], ["O", 0.5961, 0.9699, 0.8288], ["Nb", 0.0298, 0.8875, 0.8707], ["Nb", 0.6985, 0.1683, 0.8228], ["Tb", 0.8027, 0.9185, 0.9346], ["O", 0.7857, 0.3764, 0.8092], ["O", 0.6902, 0.4755, 0.8714], ["O", 0.1998, 0.8739, 0.9627], ["Nb", 0.5905, 0.1874, 0.7399], ["O", 0.8365, 0.6527, 0.6454], ["O", 0.2524, 0.5331, 0.814], ["O", 0.6181, 0.3807, 0.761], ["Tb", 0.6536, 0.6786, 0.6697], ["Tb", 0.0272, 0.8162, 0.7999], ["O", 0.1318, 0.2527, 0.9103], ["O", 0.6191, 0.1209, 0.7763], ["O", 0.5974, 0.0912, 0.7083], ["Tb", 0.111, 0.4784, 0.9326], ["O", 0.7407, 0.5849, 0.7071], ["Nb", 0.5824, 0.4788, 0.7287], ["Nb", 0.2919, 0.3074, 0.9317], ["O", 0.0843, 0.8705, 0.7507], ["O", 0.7647, 0.226, 0.8587], ["Nb", 0.2102, 0.7141, 0.8792], ["O", 0.8933, 0.9148, 0.7768], ["Nb", 0.963, 0.1061, 0.7815], ["Tb", 0.5289, 0.2566, 0.8714], ["Tb", 0.8576, 0.7847, 0.7361], ["O", 0.4828, 0.522, 0.643], ["Tb", 0.4249, 0.9438, 0.7967], ["Tb", 0.3022, 0.3561, 0.67], ["Nb", 0.1791, 0.1775, 0.8379], ["O", 0.1575, 0.426, 0.6889], ["Tb", 0.5615, 0.9255, 0.8786], ["O", 0.2423, 0.5122, 0.7505], ["Nb", 0.7254, 0.6515, 0.8645], ["O", 0.1434, 0.3414, 0.6391], ["O", 0.1431, 0.5095, 0.8817], ["O", 0.3798, 0.232, 0.9066], ["O", 0.2608, 0.0011, 0.6928], ["O", 0.5337, 0.0101, 0.6463], ["O", 0.4148, 0.7625, 0.7738], ["O", 0.7953, 0.3272, 0.741], ["O", 0.6262, 0.7889, 0.9641], ["O", 0.5204, 0.0365, 0.9585], ["O", 0.8894, 0.2306, 0.6931], ["Nb", 0.9856, 0.6481, 0.6661], ["O", 0.1816, 0.3514, 0.9609], ["O", 0.0805, 0.7442, 0.858], ["O", 0.8592, 0.6372, 0.7733], ["O", 0.6978, 0.8534, 0.6422], ["O", 0.8893, 0.9145, 0.6961], ["O", 0.2724, 0.7581, 0.7222], ["O", 0.3345, 0.1933, 0.645], ["O", 0.9824, 0.188, 0.7476], ["O", 0.1167, 0.2998, 0.8459], ["O", 0.5183, 0.1532, 0.8288], ["O", 0.3307, 0.6553, 0.9591], ["O", 0.8684, 0.7572, 0.8377], ["O", 0.1993, 0.7703, 0.7959], ["Nb", 0.9968, 0.3513, 0.664], ["Tb", 0.3503, 0.0276, 0.9312], ["O", 0.357, 0.9021, 0.8917], ["O", 0.4528, 0.4994, 0.7047], ["O", 0.1355, 0.7769, 0.6434], ["O", 0.5131, 0.2785, 0.713], ["O", 0.1432, 0.162, 0.693], ["Tb", 0.0264, 0.3903, 0.7288], ["Nb", 0.2345, 0.8981, 0.7268], ["Nb", 0.4775, 0.6485, 0.9406], ["O", 0.1221, 0.9241, 0.9044], ["O", 0.7982, 0.109, 0.9603], ["O", 0.4759, 0.4878, 0.9587], ["O", 0.3845, 0.028, 0.7508], ["O", 0.7752, 0.0379, 0.8999], ["Tb", 0.0055, 0.745, 0.9411], ["O", 0.3625, 0.4966, 0.9119], ["O", 0.9904, 0.4957, 0.6388], ["O", 0.5987, 0.8049, 0.6979], ["Tb", 0.7097, 0.0133, 0.6746], ["Tb", 0.491, 0.1617, 0.6696], ["Tb", 0.321, 0.5048, 0.8595], ["O", 0.0257, 0.7814, 0.6965], ["O", 0.6989, 0.3192, 0.9605], ["O", 0.3594, 0.2981, 0.849], ["O", 0.3125, 0.1831, 0.9597]]}, "definitions": "The barrier for holes is the channel's valence edge less the insulator's, and that for electrons is the insulator's conduction edge less the channel's. By our own rule, the glass's valence edge passes over one filled level for every 20 anions, which in oxides usually puts it 0.2 to 0.7 eV under the highest, and with nitrogen can put it further. Its conduction edge passes over up to as many empty levels that are spread over fewer than ten atoms.", "run_times": ["r²SCAN and HSE06 on the channel's crystal in our DFT code (4 atoms): 11 s on 16 vCPUs (Intel Xeon).", "melt, quench and vibrations of the glass with PET-MAD, 6 runs (96 atoms): 1,509 to 1,720 s each on 4 vCPUs (AMD EPYC).", "r²SCAN relaxation of the glass in our DFT code, 6 runs (96 atoms): 305 to 923 s each on 16 vCPUs (Intel Xeon).", "levels of the glass in our DFT code, once with HSE06 and twice with dielectric-dependent PBE0, 6 runs (96 atoms): 294 to 570 s each on 16 vCPUs (Intel Xeon).", "melt and quench of the insulator on the channel with PET-MAD, 10 runs (279 atoms): 774 to 1,708 s each on 16 vCPUs (AMD EPYC).", "r²SCAN relaxation of the stack in our DFT code, 10 runs (369 atoms): 522 to 1,020 s each on 16 vCPUs (Intel Xeon)."]}